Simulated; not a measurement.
{"formula": "Li2ZrWN4", "space_group": "Pmn2_1", "property": "electric field gradients and quadrupole couplings", "method": {"name": "r²SCAN", "program": "dft", "known_error": "In our tests on 74 crystals, 83 quadrupole couplings of various elements lay typically 10% from the measured ones, and within 25% four times in five, though small ones can be far off."}, "notes": ["The gradients are for atoms at rest. Vzz is the tensor's principal value of largest size. A coupling is the size of eQVzz/h, for the isotope's tabulated quadrupole moment Q (Stone, IAEA, INDC(NDS)-0833, 2021). A site's number counts its element's sites in the structure's order.", "Spin–orbit coupling is left out, which can move the gradients at and beside W. In our tests it moved some heavy elements' by next to nothing, and Bi's in Bi₂Se₃ by over half.", "We haven't compared a gradient at W with measurement, so the known error doesn't cover it.", "The remaining notes are on the crystal's structure and ground state.", "The gap in r²SCAN is typically 20 to 30% too narrow, by our tests."], "values": {"sites": {"Li": {"Vzz_1e21_V_per_m2": 0.16, "asymmetry": 0.44, "isotope": "7Li", "quadrupole_coupling_size_MHz": 0.155, "highest_NQR_line_MHz": 0.08}, "Zr": {"Vzz_1e21_V_per_m2": 4.07, "asymmetry": 0.12, "isotope": "91Zr", "quadrupole_coupling_size_MHz": 17.3, "highest_NQR_line_MHz": 5.18}, "W": {"Vzz_1e21_V_per_m2": 27.4, "asymmetry": 0.49}, "N1": {"Vzz_1e21_V_per_m2": 0.69, "asymmetry": 0.52, "Vzz_axis": "along b", "isotope": "14N", "quadrupole_coupling_size_MHz": 0.34, "highest_NQR_line_MHz": 0.299}, "N2": {"Vzz_1e21_V_per_m2": -0.88, "asymmetry": 0.65, "Vzz_axis": "at 40° to its shortest bond (to W)", "isotope": "14N", "quadrupole_coupling_size_MHz": 0.433, "highest_NQR_line_MHz": 0.394}, "N3": {"Vzz_1e21_V_per_m2": 0.48, "asymmetry": 0.67, "Vzz_axis": "at 88° to its shortest bond (to W)", "isotope": "14N", "quadrupole_coupling_size_MHz": 0.235, "highest_NQR_line_MHz": 0.216}}}, "structure": {"cell": {"a": 6.884, "b": 6.413, "c": 4.386}, "sites": [["Li", "4b", 0.2434, 0.1478, 0], ["Zr", "2a", 0, 0.6646, 0.0015], ["W", "2a", 0, 0.3174, 0.458], ["N", "2a", 0, 0.3345, 0.0351], ["N", "2a", 0, 0.6121, 0.5109], ["N", "4b", 0.2371, 0.1756, 0.5178]], "relaxed_in": "r²SCAN", "starting_structure": "a calculated one from the Alexandria database"}, "ground_state": {"method": "r²SCAN", "program": "dft", "energy_above_hull_meV_per_atom": 15, "magnetic_order": "none"}, "notes_on_the_results": {"notes": ["By Löwdin's projections, N1's p orbital along the axis of Vzz holds 1.41 electrons, and the two across it 1.44 each on average; N2's p orbital along the axis of Vzz holds 1.42 electrons, and the two across it 1.43 each on average; N3's p orbital along the axis of Vzz holds 1.47 electrons, and the two across it 1.44 each on average. These counts move charge from anions to cations, so they compare only between sites with like neighbours, and to about 0.03 electron. In our tests an imbalance of under 0.2 electron followed the gradient poorly."]}, "run_times": {"this_property": ["r²SCAN single point with electric field gradients (16 atoms, 192 k-points): 35 s on 4 vCPUs (Intel Xeon).", "r²SCAN single point (16 atoms, 192 k-points): 25 s on 4 vCPUs (Intel Xeon).", "Together these used 4.0 vCPU-minutes."]}}